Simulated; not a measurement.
{"conductor": "Mo (bcc)", "boundary": "Σ5 (001) twist boundary", "disorientation_deg": 36.9, "guest": "O", "series": ["The resistance that guests add to the Σ5 (001) twist boundary of Mo (bcc)", "The resistance that O adds to conductors' grain boundaries"], "method": "Landauer transmission at zero bias between two semi-infinite perfect crystals, from plane-wave PAW DFT in our DFT code, in r²SCAN, PBEsol and LAK (the meta-GGA of Lebeda, Aschebrock and Kümmel), all on one structure. The junction's potential comes from a slab of 167 atoms, with about 15 Å or more of each crystal, k-points that span 38 Å or more, a Gaussian smearing of 0.1 eV and no search for lower electronic states. Each crystal's potential comes from a bulk run of its own. The plane waves fade out smoothly around 540 eV in r²SCAN, 510 eV in PBEsol and 570 eV in LAK. The conductance per area, G, is averaged over the electrons' energies at 300 K, with the atoms at rest, and is summed over 632 inequivalent k-points in r²SCAN, which the program refined. With G₁ and G₂ the perfect crystals' ballistic conductances, the specific resistance is 1/G − (1/G₁ + 1/G₂)/2, a formula that takes the arriving electrons' directions to be randomised. 1 fΩ m² is 10⁻¹⁵ Ω m². Those sizes and methods are of the cell with 2.01 guests per nm². The clean boundary has the same cutoffs, in its own repeat.", "structure_found_by": "The clean boundary is flat, ordered and at 0 K. 1,030 trials on interatomic potentials, ranked by the learned potential PET-MAD, proposed its forms. r²SCAN relaxed the best in a periodic bicrystal, whose boundaries are about 13 Å apart, and this is the lowest that ended soundly, or the simplest that ties with it. It was then set between two perfect crystals at r²SCAN's lattice, which were held at the offset of that bicrystal's grains, and r²SCAN relaxed the 21 Å between them again, in a slab with about 7 Å or more of each. At 1.01 guests per nm², a learned potential proposed the guest's sites, r²SCAN relaxed 20 of them, and the lowest sound one was taken. Each denser cell starts from that site in a smaller repeat, with no new search, so it needn't be the lowest form at its coverage, and whether it would form wasn't calculated. Every cell was relaxed as a bicrystal with guests at one of its two boundaries, whose grains could part and slide, and then between perfect crystals as the clean one was. The guests are an ordered array, and not a random one. The dilute guest had no moment over 0.1 μB, so no cell has spin.", "tests": "On 15 ordered grain boundaries in 11 conductors, 25 Å of each crystal in the slab changed the resistance by at most 0.5%. Relaxing a region about 10 Å thicker around each of those boundaries changed its resistance by at most 2%. As a second code, SIESTA with TBtrans repeated 200 of our smaller ordered boundaries in PBEsol, on the same structures and by the same formula. Of those, 95 had a guest, and 183 were drawn at random. It gave no result on 2 more. Our DFT code's whole resistance differed from SIESTA's by a median 1.3%, and by at most 20%. In seven null tests, in which the guest was the host's own atom in a shaken supercell, the resistance came within 1.5% of the clean boundary's, and our margin for a real change is twice that. Without the refined run, what the guests add in the main method moved by a median 0.2% of the clean boundary's resistance, and by at most 3%, in 51 cells of 19 cases. A null test at copper's coherent twin was then 3.6% off, so without that run the margin is 7% at a boundary that reflects under a tenth.", "lab_check": "We found no usable measurement of what a known amount of an impurity adds to a boundary's resistance. On elemental metals' clean boundaries this method missed its lab check, as in earlier studies, since real polycrystals resisted up to several times as much.", "the_dilute_site": {"about": "In r²SCAN, PBEsol and RPBE, on r²SCAN's structures, scaled to each method's lattice, at a fixed length and at 0 K. A negative energy favours the boundary over the guest's lowest site in the bulk. In 20 tests, twice the area moved such an energy by about 0.04 eV on average (3 to 6% of the mean size), and by 0.2 eV at most. The lab check above isn't of these energies.", "sort": "an added atom", "distance_from_the_boundary's_plane_A": 0.29, "segregation_energy_eV": {"r²SCAN": -2.71, "PBEsol": -2.57, "RPBE": -2.39}}, "by_coverage": [{"guests_per_nm2": 1.01, "guests'_spacing_along_their_rows_and_between_those_A": [10.0, 9.9], "doubts": ["Some of these results are doubtful; see the notes after them."], "results": {"r²SCAN": {"specific_resistance_fOhm_m2": 1.17, "conductance_per_fOhm_m2": 0.5049, "perfect_crystal's_ballistic_conductance_per_fOhm_m2": 1.24, "percent_of_channels_reflected": 59.2, "percent_that_must_reflect_for_want_of_a_channel_at_the_same_wavevector_of_this_cell": 4.0, "program's_estimate_of_the_k_sum's_error_in_the_conductance_percent": 0.8}, "PBEsol": {"specific_resistance_fOhm_m2": 1.11, "conductance_per_fOhm_m2": 0.5276, "perfect_crystal's_ballistic_conductance_per_fOhm_m2": 1.27, "percent_of_channels_reflected": 58.5, "percent_that_must_reflect_for_want_of_a_channel_at_the_same_wavevector_of_this_cell": 4.0, "program's_estimate_of_the_k_sum's_error_in_the_conductance_percent": 0.6}, "LAK": {"specific_resistance_fOhm_m2": 1.27, "conductance_per_fOhm_m2": 0.4754, "perfect_crystal's_ballistic_conductance_per_fOhm_m2": 1.2, "percent_of_channels_reflected": 60.2, "percent_that_must_reflect_for_want_of_a_channel_at_the_same_wavevector_of_this_cell": 3.0, "program's_estimate_of_the_k_sum's_error_in_the_conductance_percent": 0.9}}, "clean_boundary's_specific_resistance_fOhm_m2": {"r²SCAN": 1.12, "PBEsol": 1.07, "LAK": 1.19}, "added_resistance_fOhm_m2": {"r²SCAN": 0.06, "PBEsol": 0.04, "LAK": 0.08}, "added_as_percent_of_the_clean": {"r²SCAN": 5, "PBEsol": 4, "LAK": 7}, "agreement": "All 3 methods with a value have it raise the resistance, by 4% to 7%.", "in_r²SCAN": {"guest's_neighbours_within_1.25_times_its_shortest_bonds_A": {"Mo": [2.17, 2.17, 2.24, 2.24, 2.24, 2.4, 2.41]}, "widening_over_the_clean_boundary_A": 0.04, "grains'_slide_from_the_start_A": 0.0, "largest_change_in_a_distance_under_3.5_A_from_the_start_A": 0.03, "guest's_Bader_charge_e": -1.26}, "notes_on_the_results": {"doubts": ["In r²SCAN and PBEsol and LAK this cell or the clean one lacks the second, refined self-consistent run, so their difference is less sure.", "In the transmission's longer slab r²SCAN leaves a force of 0.12 eV/Å on a relaxed atom."]}}, {"guests_per_nm2": 2.01, "guests'_spacing_along_their_rows_and_between_those_A": [7.0, 7.1], "doubts": ["Some of these results are doubtful; see the notes after them."], "results": {"r²SCAN": {"specific_resistance_fOhm_m2": 1.41, "conductance_per_fOhm_m2": 0.4503, "perfect_crystal's_ballistic_conductance_per_fOhm_m2": 1.24, "percent_of_channels_reflected": 63.6, "percent_that_must_reflect_for_want_of_a_channel_at_the_same_wavevector_of_this_cell": 6.5, "program's_estimate_of_the_k_sum's_error_in_the_conductance_percent": 0.8}, "PBEsol": {"specific_resistance_fOhm_m2": 1.34, "conductance_per_fOhm_m2": 0.4713, "perfect_crystal's_ballistic_conductance_per_fOhm_m2": 1.27, "percent_of_channels_reflected": 63.0, "percent_that_must_reflect_for_want_of_a_channel_at_the_same_wavevector_of_this_cell": 7.0, "program's_estimate_of_the_k_sum's_error_in_the_conductance_percent": 0.8}, "LAK": {"specific_resistance_fOhm_m2": 1.51, "conductance_per_fOhm_m2": 0.4257, "perfect_crystal's_ballistic_conductance_per_fOhm_m2": 1.2, "percent_of_channels_reflected": 64.4, "percent_that_must_reflect_for_want_of_a_channel_at_the_same_wavevector_of_this_cell": 6.0, "program's_estimate_of_the_k_sum's_error_in_the_conductance_percent": 0.7}}, "clean_boundary's_specific_resistance_fOhm_m2": {"r²SCAN": 1.12, "PBEsol": 1.07, "LAK": 1.19}, "added_resistance_fOhm_m2": {"r²SCAN": 0.3, "PBEsol": 0.27, "LAK": 0.32}, "added_as_percent_of_the_clean": {"r²SCAN": 26, "PBEsol": 25, "LAK": 27}, "agreement": "All 3 methods with a value have it raise the resistance, by 25% to 27%.", "in_r²SCAN": {"guest's_neighbours_within_1.25_times_its_shortest_bonds_A": {"Mo": [2.14, 2.14, 2.23, 2.23, 2.25, 2.43, 2.44]}, "widening_over_the_clean_boundary_A": 0.06, "grains'_slide_from_the_start_A": 0.0, "largest_change_in_a_distance_under_3.5_A_from_the_start_A": 0.12, "guest's_Bader_charge_e": -1.25}, "notes_on_the_results": {"doubts": ["In r²SCAN and PBEsol and LAK this cell or the clean one lacks the second, refined self-consistent run, so their difference is less sure.", "In the transmission's longer slab r²SCAN leaves a force of 0.12 eV/Å on a relaxed atom."]}}], "the_boundary": {"about": "In r²SCAN, for the clean boundary in the periodic bicrystal. A bond joins atoms within 3.8 Å. An atom is disturbed if its neighbours lie, as a root mean square, over a tenth of the shortest bond from their places in either grain.", "lattice_constants_A": [3.151, 3.151, 3.151], "energy_J_m2": 2.285, "excess_volume_A3_per_A2": 0.18, "repeat's_area_A2": 49.6, "the_boundary's_plane_is": "no mirror or glide plane", "disturbed_atoms_per_nm2": 36.3, "net_bonds_missing_per_nm2": 8.1, "shortest_distances_A": {"bicrystal": {"Mo–Mo": 2.51}, "bulk": {"Mo–Mo": 2.73}}}, "structure_at_2.01_guests_per_nm2": {"guest's_place_among_the_atoms_between_counted_from_0": 32, "repeat_in_the_plane_A": [[4.9818, -4.9818, 0.0], [4.9818, 4.9818, 0.0]], "lower_crystal": {"fills_the_heights_below_A": 2.611, "vectors_A": [[2.9891, -0.9964, 0.0], [0.9964, 2.9891, 0.0], [-1.9927, -0.9964, 1.5754]], "atoms_A": [["Mo", 1.496, -0.5, 6.549]]}, "atoms_between_A": [["Mo", 5.481, 1.492, 3.403], ["Mo", 1.495, -0.502, 3.404], ["Mo", 2.493, 2.488, 3.408], ["Mo", 8.469, 0.495, 3.408], ["Mo", 4.486, -1.497, 3.404], ["Mo", 3.486, 0.497, 4.967], ["Mo", 4.485, 3.483, 4.973], ["Mo", 5.481, -3.491, 4.964], ["Mo", 6.477, -0.501, 4.973], ["Mo", 2.495, -2.496, 4.967], ["Mo", 1.492, -0.503, 6.549], ["Mo", 4.489, -1.498, 6.549], ["Mo", 2.496, 2.491, 6.565], ["Mo", 5.482, 1.491, 6.557], ["Mo", 8.468, 0.49, 6.565], ["Mo", 5.482, -3.492, 8.097], ["Mo", 3.48, 0.493, 8.108], ["Mo", 2.502, -2.495, 8.108], ["Mo", 6.479, -0.488, 8.147], ["Mo", 4.485, 3.468, 8.147], ["Mo", 1.466, -0.505, 9.661], ["Mo", 4.516, -1.498, 9.661], ["Mo", 5.482, 1.49, 9.699], ["Mo", 2.514, 2.517, 9.729], ["Mo", 8.45, 0.462, 9.729], ["Mo", 5.482, -3.493, 11.16], ["Mo", 3.384, 0.428, 11.159], ["Mo", 2.6, -2.431, 11.161], ["Mo", 4.665, 3.336, 11.393], ["Mo", 6.3, -0.359, 11.393], ["Mo", 7.465, -2.246, 12.711], ["Mo", 8.483, 0.24, 12.711], ["O", 2.994, -1.0, 12.83], ["Mo", 1.215, 0.104, 13.278], ["Mo", 4.769, -2.111, 13.279], ["Mo", 4.314, 0.919, 13.534], ["Mo", 6.653, 2.053, 13.535], ["Mo", 6.179, -0.201, 14.859], ["Mo", 4.789, 3.176, 14.86], ["Mo", 2.993, -1.004, 15.076], ["Mo", 1.959, 1.891, 15.09], ["Mo", 4.027, -3.899, 15.09], ["Mo", 6.934, 1.988, 16.528], ["Mo", 4.036, 0.985, 16.527], ["Mo", 4.974, -1.992, 16.583], ["Mo", 1.014, -0.017, 16.583], ["Mo", 7.975, -1.005, 16.607], ["Mo", 4.979, 2.988, 18.11], ["Mo", 5.991, -0.016, 18.11], ["Mo", 2.994, -1.005, 18.142], ["Mo", 3.986, -3.981, 18.157], ["Mo", 2.002, 1.971, 18.157], ["Mo", 6.975, 1.983, 19.692], ["Mo", 3.995, 0.988, 19.692], ["Mo", 4.987, -1.998, 19.709], ["Mo", 1.001, -0.013, 19.709], ["Mo", 7.976, -1.006, 19.716], ["Mo", 2.0, 1.98, 21.292], ["Mo", 5.985, -0.011, 21.287], ["Mo", 4.986, 2.98, 21.287], ["Mo", 3.989, -3.992, 21.292], ["Mo", 2.994, -1.006, 21.29], ["Mo", 1.001, -0.012, 22.855], ["Mo", 4.989, -2.001, 22.855], ["Mo", 3.99, 0.987, 22.852], ["Mo", 7.976, -1.007, 22.859], ["Mo", 6.981, 1.981, 22.852]], "upper_crystal": {"fills_the_heights_above_A": 23.647, "vectors_A": [[2.9891, 0.9964, 0.0], [-0.9964, 2.9891, 0.0], [-0.9964, -1.9927, 1.5754]], "atoms_A": [["Mo", 2.995, 3.975, 19.708]]}}, "run_times": ["r²SCAN relaxation between two leads, in our DFT code (106 atoms): 16 s on one H200.", "r²SCAN relaxation of a bicrystal and its third vector, in our DFT code, 4 runs (82 to 165 atoms): 73 to 352 s each on 32 vCPUs (AMD EPYC, AMD EPYC 9755, Intel Xeon).", "r²SCAN relaxation between two leads, in our DFT code, 2 runs (107 to 213 atoms): 319 to 1,607 s each on 32 vCPUs (AMD EPYC, AMD EPYC 9755).", "r²SCAN transmission in our DFT code, 3 runs (166 to 333 atoms): 217 to 807 s each on one H100.", "PBEsol transmission in our DFT code, 3 runs (166 to 333 atoms): 230 to 697 s each on one H100.", "LAK transmission in our DFT code, 3 runs (166 to 333 atoms): 234 to 824 s each on one H100."]}